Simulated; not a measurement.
{"fragment": "CH3CH2CH2", "formula": "C3H7", "face": "IrSi(011)", "about": "Part of a network of reactions for the thermal atomic layer deposition of IrSi on itself. The slab was cut from the crystal at rev-vdW-DF2's lattice (a = 5.556, b = 3.295, c = 6.265 Å), and is 7.4 Å thick, with its lowest 50% of atoms held and Si outermost. In rev-vdW-DF2 it had the lowest surface energy, by only 1 to 3%, of 38 endings of 9 low-index faces that aren't polar, each in its smallest cell, at chemical potentials midway between those of the film's equilibria with its two neighbouring solids. In rev-vdW-DF2's tests of this slab with Cl, CO and an adatom, a finer k-mesh than the energies' moved an energy of adsorption by up to 0.03 eV (1.6%), and more held layers by 0.07 eV (4.1%), where the percentages are of those energies' mean size.", "method": "Plane-wave PAW DFT. rev-vdW-DF2 made the structures and vibrations, from starts that learned potentials proposed, and r²SCAN+rVV10, optB88-vdW and RPBE are single points on those structures. optB88-vdW is close kin to rev-vdW-DF2, so their agreement shows little, and RPBE has no dispersion, so it binds large fragments too weakly. A star marks what is adsorbed. Each fragment is alone in its cell on a clean face, where a film that grows is crowded and rough. Energies are electronic, with no zero-point energy unless they say so. The slab is Ir48Si48, with its lowest 48 atoms held, in a cell of 1.57 nm² by 25 Å, with a dipole correction. Its k-mesh is 2×2 shifted for structures and 2×2 shifted for energies, which are extrapolated from a Gaussian smearing of 0.2 eV. Each energy had a search for lower electronic states. rev-vdW-DF2's also tested for a magnet, and the other methods have spin only where it found one. Free molecules and solids were relaxed in rev-vdW-DF2 too, in cells and meshes of their own, and each method has one cutoff for them and the slab. Atoms count as bonded within 1.22 times the sum of their covalent radii plus 0.1 Å, and hollows of different stacking aren't told apart. Wavenumbers are with the slab held still, so by the reduced mass the stretch of a bond to one of its atoms is too low, by up to about half where that atom is much the lighter.", "search": "The learned potential PET-MAD relaxed 112 starts, which were made by docking it at random sites. It then tried 64 changes to the lowest. Another learned potential relaxed 144 more starts. DFT relaxed 4 of the proposed structures.", "known_errors": ["Against 9 binding energies of H, O and small molecules on Ru, Rh and Ir, derived from measurements, the mean absolute error was 0.33 eV (29% of the mean size) in rev-vdW-DF2, 0.49 (43%) in r²SCAN+rVV10, 0.33 (29%) in optB88-vdW and 0.29 (25%) in RPBE. In rev-vdW-DF2, all of them were too strong. RPBE's error is mostly that of NH₃ and two alkanes, which it binds too weakly or not at all. In rev-vdW-DF2, 7 differences between them of over 0.2 eV (0.61 on average) were 25% off, and 100% had the right sign. So rev-vdW-DF2 missed our pass mark (0.2 eV and 25%, with differences under 50% off and 85% right in sign). Trends between faces are barely tested. No measured case had a halogen, a precursor or a large ligand, or was on Mo or a compound.", "A random 75 early fragments were searched again, about three times as hard and from another seed. In rev-vdW-DF2 that found a state over 0.1 eV lower (3% of a mean formation energy) in 6 of them, by at most 0.8 eV. The larger ones among them had had about 50 to 65 starts on PET-MAD, where later ones have 112."], "formation_energy_eV": {"reaction": "3 CH4(g) → CH3CH2CH2* + 2.5 H2(g)", "rev-vdW-DF2": 0.92, "r²SCAN+rVV10": 0.96, "optB88-vdW": 0.88, "RPBE": 1.83, "range": "0.95 eV, 83% of their mean size (0.08 eV without RPBE)", "signs": "agree"}, "in_rev-vdW-DF2": {"bonded": "C to 1 Si", "bonds_to_the_slab_Å": {"C1–Si(s)": [1.9]}, "own_bonds_Å": {"C1–C4": 1.53, "C4–C7": 1.52}, "bader_charge_e": -0.61, "bader_charges_e": {"C1": -0.65, "C4": 0.06, "C7": 0.02}, "work_function_eV": {"clean": 4.95, "with_it": 4.78}, "largest_move_of_a_slab_atom_Å": 0.24, "poses_and_their_eV_above_it_on_the_structures_mesh": [["C to 1 Si", 0.0], ["C to 1 Si", 0.03]], "structure_Å": "C1 0.00 0.00 2.12; H2 -0.24 -1.01 2.49; H3 -0.91 0.61 2.24; C4 1.17 0.60 2.90; H5 1.42 1.59 2.49; H6 0.85 0.78 3.94; C7 2.41 -0.30 2.91; H8 2.80 -0.44 1.88; H9 2.18 -1.30 3.31; H10 3.22 0.14 3.50; Si(s) 0.23 -0.17 0.23"}, "run_times": ["a search for a fragment's poses with the learned potential PET-MAD (106 atoms): 564 s on 16 vCPUs (AMD EPYC).", "relaxations with a learned potential, and not DFT (106 atoms): 20 s on one shared H100.", "rev-vdW-DF2 relaxation of a slab, 5 runs (96 to 106 atoms): 55 to 1,630 s each on 16 vCPUs (AMD EPYC, Intel Xeon).", "rev-vdW-DF2 single point on a slab, with a search for lower electronic states, 3 runs (96 to 106 atoms): 29 to 267 s each on 16 vCPUs (AMD EPYC).", "r²SCAN+rVV10 single point on a slab, with a search for lower electronic states, 2 runs (96 to 106 atoms): 116 to 126 s each on 16 vCPUs (AMD EPYC).", "optB88-vdW single point on a slab, with a search for lower electronic states, 2 runs (96 to 106 atoms): 31 to 41 s each on 16 vCPUs (AMD EPYC).", "RPBE single point on a slab, with a search for lower electronic states, 2 runs (96 to 106 atoms): 21 to 38 s each on 16 vCPUs (AMD EPYC).", "rev-vdW-DF2 force constants of an adsorbate by finite differences in the DFT code, 2 runs (106 atoms): 683 to 1,275 s each on 16 vCPUs (AMD EPYC, Intel Xeon)."]}